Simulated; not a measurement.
{"formula": "HgCd3S4", "space_group": "P-43m", "property": "Seebeck coefficient against doping and temperature", "of": {"carriers": "electrons"}, "method": {"name": "Boltzmann equation at a constant relaxation time, on HSE06's bands with spin–orbit coupling, as our own script fitted them to its levels and r²SCAN's", "program": "The DFT code and BoltzTraP2 26.3.1"}, "notes": ["BoltzTraP2 interpolated the bands from 116 k-points that symmetry leaves distinct, and misses further points near the edges by about 2 meV.", "Each mass is that of one parabolic band with as many electrons and the same conductivity or Seebeck coefficient.", "While one sign of carrier conducts, the coefficient depends on how the relaxation time changes with energy, and not on its length. The second set of values has scattering in proportion to the density of states, which in doped crystals missed measurements by more, nearly always falling short, and sometimes had the wrong sign.", "The highest power factor is sought among the dopings of 10¹⁷ to 10²¹ per cm³ that give the coefficient the carriers' own sign, and leave the Fermi level within 0.5 eV of the gap.", "Doping only moves the Fermi level in the static crystal's bands, which is crude at 10²¹ per cm³. Phonon drag and polarons are left out, and whether the crystal can be so doped or so heated isn't calculated.", "The remaining notes are on the crystal's structure and ground state.", "Without spin–orbit coupling, a narrow gap in r²SCAN+rVV10 of a compound of Sb, Te, Hg or Tl can be too wide as well as too narrow."], "caution": "Some of these results are doubtful; see the notes after them.", "values": {"net_doping_per_cm3": [1e+18, 1e+19, 1e+20, 1e+21], "seebeck_coefficient_microvolt_per_K": {"300 K": [-250, -92, -25, null], "600 K": [-341, -160, -50, null], "900 K": [-397, -209, -74, null]}, "seebeck_coefficient_with_scattering_by_density_of_states_microvolt_per_K": {"300 K": [-201, -57, -8, null], "600 K": [-286, -110, -17, null], "900 K": [-337, -152, -29, null]}, "conductivity_over_relaxation_time_1e18_per_ohm_m_s": {"300 K": [0.18, 1.7, 12, null], "600 K": [0.17, 1.6, 12, null], "900 K": [0.16, 1.5, 12, null]}, "undoped_seebeck_coefficient_microvolt_per_K": {"900 K": -581}, "undoped_seebeck_coefficient_with_scattering_by_density_of_states_microvolt_per_K": {"900 K": -898}, "undoped_conductivity_over_relaxation_time_1e18_per_ohm_m_s": {"900 K": 0.00025}, "undoped_carriers_of_each_sign_per_cm3": {"900 K": 1300000000000000.0}, "fermi_level_above_the_conduction_band_bottom_eV": {"300 K": [0.0, 0.1, 0.42, null], "600 K": [-0.07, 0.08, 0.42, null], "900 K": [-0.16, 0.04, 0.4, null]}, "conductivity_mass_in_electron_masses": {"300 K": [0.16, 0.17, 0.23, null], "600 K": [0.17, 0.18, 0.23, null], "900 K": [0.18, 0.19, 0.24, null]}, "seebeck_mass_in_electron_masses": {"300 K": [0.15, 0.15, 0.18, null], "600 K": [0.15, 0.16, 0.18, null], "900 K": [0.16, 0.16, 0.18, null]}, "highest_power_factor_over_relaxation_time_1e10_W_per_m_K2_s": {"300 K": 1.5, "600 K": 4.2, "900 K": 7.5}, "doping_at_that_power_factor_per_cm3": {"300 K": 5e+18, "600 K": 1e+19, "900 K": 3e+19}, "seebeck_coefficient_at_that_power_factor_microvolt_per_K": {"300 K": -137, "600 K": -135, "900 K": -135}, "gap_of_these_bands_eV": 1.65}, "structure": {"cell": {"a": 5.861}, "sites": [["Hg", "1a", 0, 0, 0], ["Cd", "3c", 0, 0.5, 0.5], ["S", "4e", 0.2518, 0.2518, 0.2518]], "relaxed_in": "r²SCAN+rVV10", "starting_structure": "a calculated one from the Alexandria database"}, "ground_state": {"method": "r²SCAN+rVV10", "program": "dft", "energy_above_hull_meV_per_atom": 15, "magnetic_order": "none"}, "notes_on_the_results": {"notes": ["The bands are r²SCAN's, corrected by a fit to HSE06's own levels at 34 k-points. Near the edges the fit misses a point that is left out of it by about 6 meV, on average.", "The bands have a gap of 1.65 eV, against a gap of 1.08 eV in r²SCAN with spin–orbit coupling.", "Within 0.3 eV of their bottom, the conduction bands have minima at Γ (one valley).", "The undoped values hang on the gap, and the coefficient above all on the assumption that electrons and holes have the same relaxation time. At 900 K they hold only for a perfect crystal, since a real one's defects can outnumber so few carriers. At 900 K the coefficient can be tens of μV/K off, since the sums count no state over 18 kT from the Fermi level. At 300 and 600 K the gap is too wide for the sums to give them.", "A null Seebeck coefficient at one doping is where the Fermi level would lie over 0.5 eV beyond the gap, which wasn't calculated."], "on_the_method": {"known_error": "In our only tests with gaps over 1 eV in r²SCAN, on three oxides and TiCoSb, whose gaps reach 2.2 eV, it fell short of all 14 measured coefficients, typically by a third."}}, "run_times": {"this_property": ["r²SCAN single point, 2 runs (8 atoms): 5 s (54 k-points) and 10 s (256 k-points) on 4 vCPUs (AMD EPYC).", "r²SCAN single point with band energies, 2 runs (8 atoms, 54 k-points): 7 s (bands at 2 k-points) and 8 s (bands at 19 k-points) on 4 vCPUs (AMD EPYC).", "r²SCAN+SOC single point with band energies, 3 runs (8 atoms, 54 k-points): from 14 s (bands at 19 k-points) to 22 s (bands at 62 k-points) on 16 vCPUs (AMD EPYC), summing to 52 s.", "r²SCAN+SOC single point with band energies, 2 runs (8 atoms, 54 k-points): 22 s (bands at 11 k-points) and 23 s (bands at 4 k-points) on 4 vCPUs (AMD EPYC).", "Gaussian-process model of a hybrid's correction to the bands, 3 runs: 1 s each on 4 vCPUs (AMD EPYC), summing to 3 s.", "HSE06+SOC single point with band energies, 2 runs (8 atoms, 3×3×3 k-mesh, light settings): 2.4 min (bands at 12 k-points) and 3.3 min (bands at 18 k-points) on 16 vCPUs (AMD EPYC).", "BoltzTraP2, band interpolation and Boltzmann transport (8 atoms, 18 bands, 116 irreducible k-points): 9 s on 4 vCPUs (AMD EPYC).", "BoltzTraP2, band interpolation and search for valleys (8 atoms, 18 bands, 116 irreducible k-points): 5 s on 4 vCPUs (AMD EPYC).", "Together these used 1.8 vCPU-hours."]}}